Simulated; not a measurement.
{"formula": "LaAg8Sn3", "space_group": "P3m1", "property": "Mössbauer parameters", "of": {"nucleus": "119Sn"}, "method": {"name": "r²SCAN", "program": "dft", "known_error": "In our tests its isomer shifts missed 27 measured ones by 0.12 mm/s on average, and its splittings were typically a quarter off, and too large for tin(II)."}, "notes": ["The parameters are for atoms at rest. Velocities are for the γ ray of 23.87 keV. The splitting has the sign of eQVzz, for the excited level's tabulated quadrupole moment Q of −132 mb (Stone, IAEA, INDC(NDS)-0833, 2021). A site's number counts its element's sites in the structure's order.", "The isomer shift is against CaSnO₃ or SnO₂, from the density at the nucleus by a straight line that is fitted to the measured shifts of 27 sites. How well it ranks similar crystals hasn't been tested.", "Spin–orbit coupling is left out, which can move the gradients at and beside Sn. In our tests it moved some heavy elements' by next to nothing, and Bi's in Bi₂Se₃ by over half."], "structure": {"cell": {"a": 5.615, "c": 9.242}, "sites": [["La", "1a", 0, 0, 0], ["Ag", "1b", "1/3", "2/3", 0.0677], ["Ag", "1b", "1/3", "2/3", 0.5654], ["Ag", "3d", 0.1645, 0.8355, 0.3217], ["Ag", "3d", 0.5019, 0.4981, 0.8113], ["Sn", "1a", 0, 0, 0.618], ["Sn", "1c", "2/3", "1/3", 0.1422], ["Sn", "1c", "2/3", "1/3", 0.5185]], "relaxed_in": "r²SCAN", "starting_structure": "a calculated one from the Alexandria database"}, "values": {"sites": {"Sn1": {"isomer_shift_mm_per_s": 2.59, "quadrupole_splitting_mm_per_s": 0.68, "Vzz_1e21_V_per_m2": -8.22, "asymmetry": 0, "Vzz_axis": "along c (towards a neighbouring La)"}, "Sn2": {"isomer_shift_mm_per_s": 2.45, "quadrupole_splitting_mm_per_s": -1.02, "Vzz_1e21_V_per_m2": 12.3, "asymmetry": 0, "Vzz_axis": "along c (towards a neighbouring Sn)"}, "Sn3": {"isomer_shift_mm_per_s": 2.89, "quadrupole_splitting_mm_per_s": 0.05, "Vzz_1e21_V_per_m2": -0.58, "asymmetry": 0, "Vzz_axis": "along c (towards a neighbouring Sn)"}}, "mean_isomer_shift_mm_per_s": 2.64}, "ground_state": {"method": "r²SCAN", "program": "dft", "energy_above_hull_meV_per_atom": 149, "magnetic_order": "none"}, "notes_on_the_results": {"notes": ["At Sn3, a coarser mesh of k-points changes the quadrupole splitting by 0.01 mm/s.", "By Löwdin's projections, Sn1's valence shell holds 1.72 s and 2.90 p electrons, of which the p orbital along the axis of Vzz holds 1.06 electrons, and the two across it 0.92 each on average; Sn2's valence shell holds 1.66 s and 3.01 p electrons, of which the p orbital along the axis of Vzz holds 0.89 electrons, and the two across it 1.06 each on average; Sn3's valence shell holds 1.80 s and 2.66 p electrons, of which the p orbital along the axis of Vzz holds 0.91 electrons, and the two across it 0.88 each on average. These counts move charge from anions to cations, so they compare only between sites with like neighbours, and to about 0.03 electron. In our tests an imbalance of under 0.2 electron followed the gradient poorly. In a few test crystals an s electron was worth about +3.6 mm/s of shift, and a p electron −0.4."]}, "run_times": {"this_property": ["r²SCAN single point with electric field gradients (12 atoms, 972 k-points): 60 s on 16 vCPUs (Intel Xeon).", "r²SCAN single point with electric field gradients (12 atoms, 450 k-points): 1.9 min on 4 vCPUs (Intel Xeon).", "r²SCAN single point (12 atoms, 450 k-points): 2.0 min on 4 vCPUs (Intel Xeon).", "Together these used 31 vCPU-minutes."]}}